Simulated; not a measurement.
{"material": "amorphous Ti₀.₆Ca₀.₄O₁.₆ on monolayer WSe₂", "family": "amorphous insulators on monolayer channels", "design": {"channel": "WSe2", "host": "Ti", "guest": "Ca", "share": 0.4, "nitrogen": 0}, "what": "one periodic stack of amorphous Ti₀.₆Ca₀.₄O₁.₆ and monolayer WSe₂, with two interfaces", "formula": "Ca20Ti30W12H8O84Se24", "method": "A stack is periodic, with one perfect trigonal prismatic sheet of 12 formula units between the two faces of a film of the insulator. The film was melted and quenched alone by the learned potential PET-MAD, with every mass set to 25 u, and four hydrogens on each face, which extra anions balance (two H₂O in an oxide). Restraints kept it within 21 Å, the anions apart, and each hydrogen on an anion near its face. That potential, with D3's dispersion, laid the sheet on the film and set the stack's height. Then r²SCAN+rVV10 relaxed its atoms for up to about eight steps at Γ, and r²SCAN at one other k-point lined up the sheet and the film's middle by the potentials at their atoms. The insulator's edges are medians over 6 cells of the glass alone, which PET-MAD quenched and r²SCAN relaxed. They are from PBE0 with 1/ε∞ of exact exchange, in one snapshot of PET-MAD's zero-point and 300 K vibrations. The sheet is cut from the 2H crystal, as r²SCAN+rVV10 relaxes that. Its edges are the free sheet's in HSE06, each moved as spin–orbit coupling moves r²SCAN's. The code is our DFT code, but for the crystal, the spin–orbit shifts and the glass's ε∞, which are VASP's.", "check_against_measurements": {"summary": "This method failed its check, against 20 barriers for holes by photoemission on MoS₂ and WS₂ of one or more layers. A change of insulator was 1.31 eV off (root mean square), where 0.5 was allowed and predicting no change gives 1.28. The values were 1.0 eV off, and the worst, one each of TiO₂ and ZnO, 2.5 eV. Three changes of channel on silica were 0.95 eV off, against 0.57. Six conduction edges by internal photoemission were from 0.4 eV too low to 1.4 eV too high. These figures are from before hydrogen was tethered to the anions in the melt. The channel's gap, which the barrier for electrons subtracts, is unchecked, as are the density, the permittivity and the bonds.", "properties": {}}, "caveats": ["The barriers rest on the dipoles of the film's faces, which the potential and the assumed amount of hydrogen set, and the standard errors leave that out. The potential feels no long-range field, and nothing keeps a film unpolarised. So a stack's barriers are for the film's middle, between faces whose own can differ by 2 eV. An insulator that is grown on a sheet may meet it quite differently, and its screening of the sheet's gap isn't included.", "A stack has a gap if r²SCAN gives it over 0.3 eV at its one k-point. The others are averaged in, and the mean is unsound if they are the majority.", "By our own rule, a cell is partly crystallised if its cations' strongest Bragg peak is over half a perfect crystal's. Glassy ones have 0.15 to 0.4 of it, and some lie between.", "The hybrid's gaps of these glasses can miss those of real films by about 2 eV either way. Silica's is 9.9 eV against a measured 8.9 (Afanas'ev and Stesmans, 2000).", "The quick quench leaves defects in some films, such as molecules of water, or silicon with under four anions."], "this_stack": {"electron_barrier_ev": 0.831, "hole_barrier_ev": 2.895, "r2scan_gap_at_one_k_point_ev": 1.983}, "mean_of_all_stacks": {"electron_barrier_ev": 1.178, "hole_barrier_ev": 2.547, "percent_with_a_gap": 100.0}, "partly_crystallised": false, "strongest_bragg_peak_of_the_cations": 0.255, "closest_pair_across_without_hydrogen": {"atoms": "Se–O", "angstrom": 3.08}, "hydrogens_on_no_anion": 0, "quench_ps": 15.3, "structure_from_learned_potential": {"lattice_angstrom": [[11.424, 0.0, 0.0], [-5.712, 9.894, 0.0], [0.0, 0.0, 25.385]], "sites_fractional": [["W", 0.1509, 0.6694, 0.0519], ["Se", 0.8181, 0.3368, 0.9877], ["Se", 0.818, 0.3372, 0.1192], ["W", 0.3188, 0.0046, 0.0528], ["Se", 0.9833, 0.6692, 0.9873], ["Se", 0.9858, 0.6699, 0.1179], ["W", 0.1507, 0.1697, 0.0532], ["Se", 0.8193, 0.8379, 0.9875], ["Se", 0.8192, 0.8369, 0.1186], ["W", 0.3182, 0.5053, 0.0522], ["Se", 0.9849, 0.1714, 0.9884], ["Se", 0.9853, 0.1709, 0.119], ["W", 0.4868, 0.8371, 0.0525], ["Se", 0.1506, 0.5027, 0.9868], ["Se", 0.1521, 0.5056, 0.1178], ["W", 0.4858, 0.3385, 0.0534], ["Se", 0.1518, 0.0042, 0.9877], ["Se", 0.1515, 0.0024, 0.1182], ["W", 0.6521, 0.6707, 0.0529], ["Se", 0.3178, 0.3365, 0.9874], ["Se", 0.3171, 0.3381, 0.1173], ["W", 0.8188, 0.0039, 0.0535], ["Se", 0.4859, 0.6706, 0.9868], ["Se", 0.4849, 0.6703, 0.1182], ["W", 0.6519, 0.171, 0.0536], ["Se", 0.3198, 0.8381, 0.9869], ["Se", 0.3186, 0.8361, 0.117], ["W", 0.8176, 0.5031, 0.0532], ["Se", 0.4853, 0.1725, 0.9887], ["Se", 0.4843, 0.1707, 0.1189], ["W", 0.9849, 0.8363, 0.0528], ["Se", 0.6518, 0.5039, 0.9873], ["Se", 0.6518, 0.5045, 0.1189], ["W", 0.9848, 0.3378, 0.0535], ["Se", 0.6533, 0.0049, 0.9878], ["Se", 0.6516, 0.0035, 0.1187], ["O", 0.0742, 0.2603, 0.5475], ["O", 0.9893, 0.7559, 0.2426], ["Ca", 0.9879, 0.4319, 0.6409], ["Ca", 0.3325, 0.9171, 0.851], ["O", 0.7929, 0.7583, 0.6515], ["O", 0.8124, 0.0044, 0.6671], ["O", 0.7861, 0.4133, 0.663], ["O", 0.7574, 0.9056, 0.4529], ["O", 0.2706, 0.5071, 0.87], ["Ca", 0.9483, 0.0947, 0.4771], ["O", 0.0764, 0.2769, 0.66], ["O", 0.3143, 0.388, 0.6044], ["O", 0.6321, 0.3652, 0.5251], ["O", 0.0318, 0.4383, 0.73], ["Ti", 0.3752, 0.5381, 0.4593], ["O", 0.5198, 0.2926, 0.7292], ["O", 0.2987, 0.0994, 0.6713], ["Ca", 0.5591, 0.2665, 0.8277], ["O", 0.2961, 0.4868, 0.7625], ["O", 0.0589, 0.0578, 0.634], ["O", 0.4576, 0.949, 0.3944], ["O", 0.2942, 0.7368, 0.8018], ["O", 0.0608, 0.0909, 0.8801], ["O", 0.2448, 0.2282, 0.3361], ["O", 0.5588, 0.8497, 0.7188], ["Ca", 0.627, 0.9155, 0.3698], ["O", 0.1389, 0.7509, 0.4037], ["O", 0.2595, 0.9229, 0.5802], ["O", 0.4585, 0.7875, 0.599], ["Ti", 0.9236, 0.1236, 0.6085], ["O", 0.4167, 0.0501, 0.7751], ["Ti", 0.1978, 0.3315, 0.3798], ["Ca", 0.994, 0.89, 0.8391], ["O", 0.2584, 0.4568, 0.3195], ["O", 0.1726, 0.3499, 0.4538], ["O", 0.8853, 0.2597, 0.4811], ["O", 0.408, 0.4099, 0.4993], ["Ti", 0.0769, 0.4203, 0.2882], ["Ti", 0.1409, 0.9247, 0.2564], ["O", 0.8151, 0.9545, 0.3187], ["O", 0.0245, 0.3544, 0.3608], ["Ti", 0.8194, 0.6005, 0.6597], ["O", 0.7315, 0.5721, 0.7273], ["Ti", 0.4144, 0.7468, 0.6654], ["O", 0.7324, 0.6007, 0.4698], ["Ti", 0.8722, 0.3127, 0.4128], ["Ca", 0.5268, 0.3333, 0.4463], ["Ca", 0.838, 0.2487, 0.7658], ["O", 0.8378, 0.6149, 0.5809], ["O", 0.5469, 0.5752, 0.2857], ["O", 0.6165, 0.7044, 0.3727], ["Ti", 0.4405, 0.9654, 0.4626], ["O", 0.269, 0.1634, 0.5699], ["Ti", 0.346, 0.6136, 0.8169], ["O", 0.0716, 0.893, 0.5052], ["Ti", 0.2104, 0.2515, 0.268], ["Ti", 0.4893, 0.5223, 0.6174], ["Ca", 0.7801, 0.735, 0.3103], ["Ti", 0.3702, 0.0179, 0.6339], ["O", 0.5108, 0.6374, 0.6735], ["O", 0.8435, 0.2193, 0.6036], ["O", 0.3921, 0.9097, 0.6827], ["Ti", 0.3153, 0.1437, 0.7529], ["Ti", 0.6093, 0.2929, 0.6711], ["O", 0.298, 0.8078, 0.4891], ["Ti", 0.7213, 0.7434, 0.4318], ["Ca", 0.4939, 0.4751, 0.7461], ["O", 0.5761, 0.4362, 0.6381], ["O", 0.5348, 0.6906, 0.8164], ["O", 0.1492, 0.012, 0.7702], ["Ca", 0.9542, 0.8554, 0.5852], ["Ti", 0.7105, 0.8329, 0.6888], ["O", 0.587, 0.0131, 0.5018], ["O", 0.787, 0.8916, 0.8577], ["Ti", 0.5364, 0.005, 0.741], ["Ti", 0.9703, 0.5955, 0.2754], ["O", 0.0249, 0.2224, 0.2814], ["Ca", 0.0965, 0.955, 0.4036], ["O", 0.7887, 0.1448, 0.3776], ["O", 0.3172, 0.6306, 0.404], ["O", 0.7786, 0.3862, 0.8012], ["O", 0.388, 0.339, 0.2411], ["O", 0.3598, 0.2587, 0.8087], ["Ti", 0.2208, 0.2153, 0.6409], ["O", 0.6408, 0.5146, 0.8315], ["Ca", 0.1954, 0.2883, 0.8455], ["O", 0.5342, 0.6797, 0.4711], ["Ca", 0.1241, 0.6767, 0.7388], ["Ti", 0.6804, 0.866, 0.8071], ["O", 0.7946, 0.8608, 0.7532], ["Ti", 0.7965, 0.5494, 0.79], ["O", 0.8581, 0.5796, 0.3245], ["Ca", 0.6248, 0.8468, 0.5334], ["O", 0.9617, 0.6844, 0.7984], ["O", 0.0273, 0.5008, 0.4474], ["Ti", 0.2418, 0.2805, 0.5221], ["O", 0.9354, 0.4232, 0.2546], ["O", 0.8778, 0.7857, 0.3956], ["Ti", 0.9185, 0.1228, 0.3392], ["Ca", 0.2959, 0.8173, 0.3314], ["O", 0.0346, 0.4967, 0.5581], ["O", 0.2948, 0.9085, 0.2437], ["Ti", 0.2003, 0.6614, 0.441], ["O", 0.2505, 0.5616, 0.5049], ["Ti", 0.0625, 0.4088, 0.5078], ["O", 0.7518, 0.3639, 0.4136], ["O", 0.5352, 0.162, 0.6164], ["O", 0.0334, 0.1293, 0.3904], ["O", 0.5185, 0.0969, 0.8818], ["O", 0.6563, 0.0196, 0.7962], ["Ca", 0.2359, 0.7014, 0.5692], ["Ca", 0.9022, 0.6028, 0.4128], ["Ca", 0.9999, 0.0414, 0.7226], ["O", 0.1487, 0.0852, 0.2385], ["O", 0.158, 0.9247, 0.3235], ["O", 0.2608, 0.2677, 0.7118], ["Ti", 0.693, 0.5379, 0.5378], ["O", 0.991, 0.6767, 0.6707], ["O", 0.2367, 0.634, 0.6622], ["O", 0.5962, 0.6224, 0.5644], ["O", 0.3846, 0.0913, 0.4733], ["Ti", 0.2352, 0.0231, 0.5206], ["Ca", 0.6995, 0.2153, 0.5432], ["O", 0.6499, 0.1582, 0.71], ["O", 0.181, 0.3998, 0.2262], ["O", 0.1844, 0.1369, 0.4779], ["O", 0.1269, 0.6091, 0.3012], ["Ti", 0.1361, 0.3601, 0.7275], ["O", 0.8555, 0.9888, 0.5596], ["O", 0.4529, 0.7533, 0.3137], ["O", 0.034, 0.2261, 0.773], ["O", 0.1304, 0.8402, 0.8857], ["Ti", 0.4415, 0.6039, 0.336], ["O", 0.3914, 0.4476, 0.3975], ["H", 0.2677, 0.4793, 0.2202], ["H", 0.3166, 0.8859, 0.2099], ["H", 0.3986, 0.3382, 0.2035], ["H", 0.5003, 0.4886, 0.2664], ["H", 0.5878, 0.0914, 0.9012], ["H", 0.9702, 0.0669, 0.8904], ["H", 0.087, 0.7433, 0.8804], ["H", 0.6153, 0.5806, 0.8423]]}, "structure_after_r2scan": {"lattice_angstrom": [[11.424, 0.0, 0.0], [-5.712, 9.894, 0.0], [0.0, 0.0, 25.385]], "sites_fractional": [["W", 0.0724, 0.6073, 0.0554], ["Se", 0.7401, 0.2749, 0.9903], ["Se", 0.7399, 0.2753, 0.1217], ["W", 0.2388, 0.9417, 0.0565], ["Se", 0.9066, 0.6093, 0.9897], ["Se", 0.9062, 0.607, 0.1216], ["W", 0.0727, 0.1081, 0.0562], ["Se", 0.7398, 0.7752, 0.9906], ["Se", 0.7403, 0.7752, 0.1225], ["W", 0.2397, 0.4428, 0.0559], ["Se", 0.9059, 0.1077, 0.9906], ["Se", 0.9069, 0.1092, 0.1223], ["W", 0.4076, 0.7748, 0.0566], ["Se", 0.0732, 0.4414, 0.9895], ["Se", 0.0724, 0.4421, 0.1216], ["W", 0.4062, 0.2755, 0.0562], ["Se", 0.0728, 0.942, 0.9906], ["Se", 0.0725, 0.9415, 0.1223], ["W", 0.5734, 0.6086, 0.0565], ["Se", 0.2395, 0.2756, 0.9902], ["Se", 0.239, 0.2755, 0.1213], ["W", 0.74, 0.9419, 0.0566], ["Se", 0.4076, 0.6092, 0.9905], ["Se", 0.4066, 0.6078, 0.1224], ["W", 0.5722, 0.1082, 0.0562], ["Se", 0.2417, 0.7757, 0.9908], ["Se", 0.2388, 0.7734, 0.1215], ["W", 0.74, 0.4419, 0.0556], ["Se", 0.4039, 0.1078, 0.991], ["Se", 0.4062, 0.1092, 0.1223], ["W", 0.9067, 0.775, 0.0564], ["Se", 0.5727, 0.442, 0.9901], ["Se", 0.5744, 0.4418, 0.1217], ["W", 0.907, 0.2754, 0.056], ["Se", 0.5732, 0.9412, 0.9906], ["Se", 0.5734, 0.9426, 0.1224], ["O", 0.0966, 0.2774, 0.5455], ["O", 0.0097, 0.7695, 0.2407], ["Ca", 0.0069, 0.4451, 0.6395], ["Ca", 0.3591, 0.9383, 0.8511], ["O", 0.8106, 0.7736, 0.6499], ["O", 0.834, 0.022, 0.6669], ["O", 0.8094, 0.4321, 0.6634], ["O", 0.781, 0.9178, 0.4521], ["O", 0.2851, 0.5253, 0.8673], ["Ca", 0.969, 0.1088, 0.4763], ["O", 0.097, 0.2935, 0.6589], ["O", 0.339, 0.4036, 0.6038], ["O", 0.6535, 0.3794, 0.5249], ["O", 0.0525, 0.456, 0.7288], ["Ti", 0.3933, 0.5533, 0.4573], ["O", 0.541, 0.3127, 0.7284], ["O", 0.319, 0.1163, 0.6708], ["Ca", 0.5817, 0.2883, 0.8266], ["O", 0.3174, 0.5058, 0.7607], ["O", 0.079, 0.074, 0.6339], ["O", 0.4746, 0.9613, 0.3938], ["O", 0.3182, 0.7591, 0.7992], ["O", 0.0789, 0.1123, 0.8793], ["O", 0.2643, 0.2456, 0.3318], ["O", 0.5805, 0.8676, 0.717], ["Ca", 0.6449, 0.9295, 0.3684], ["O", 0.1535, 0.7647, 0.4026], ["O", 0.2808, 0.9394, 0.58], ["O", 0.4791, 0.8006, 0.598], ["Ti", 0.943, 0.137, 0.6083], ["O", 0.4397, 0.0707, 0.7746], ["Ti", 0.2182, 0.3467, 0.377], ["Ca", 0.0186, 0.9117, 0.8403], ["O", 0.2754, 0.4751, 0.3185], ["O", 0.1916, 0.3652, 0.4512], ["O", 0.9047, 0.2724, 0.48], ["O", 0.4267, 0.4252, 0.4968], ["Ti", 0.0929, 0.4338, 0.2864], ["Ti", 0.1607, 0.9372, 0.2546], ["O", 0.8343, 0.9679, 0.3174], ["O", 0.0406, 0.3666, 0.359], ["Ti", 0.8394, 0.6174, 0.6592], ["O", 0.7543, 0.5914, 0.7272], ["Ti", 0.4344, 0.7625, 0.6645], ["O", 0.7482, 0.6109, 0.4678], ["Ti", 0.8907, 0.3241, 0.4118], ["Ca", 0.551, 0.3489, 0.4456], ["Ca", 0.8609, 0.2674, 0.7668], ["O", 0.8593, 0.631, 0.5798], ["O", 0.5632, 0.592, 0.2821], ["O", 0.6341, 0.719, 0.3705], ["Ti", 0.4596, 0.9786, 0.4621], ["O", 0.2869, 0.1765, 0.5688], ["Ti", 0.365, 0.6322, 0.8149], ["O", 0.0908, 0.907, 0.5045], ["Ti", 0.2261, 0.2652, 0.2638], ["Ti", 0.513, 0.5391, 0.6171], ["Ca", 0.7956, 0.7472, 0.3072], ["Ti", 0.3918, 0.0359, 0.6335], ["O", 0.5313, 0.6531, 0.6733], ["O", 0.8644, 0.2346, 0.6022], ["O", 0.4152, 0.9281, 0.6817], ["Ti", 0.3366, 0.1633, 0.7527], ["Ti", 0.6324, 0.3092, 0.6715], ["O", 0.3131, 0.8243, 0.4883], ["Ti", 0.7388, 0.7547, 0.4298], ["Ca", 0.517, 0.496, 0.7478], ["O", 0.6021, 0.4555, 0.6372], ["O", 0.5535, 0.706, 0.8147], ["O", 0.1702, 0.033, 0.7705], ["Ca", 0.9793, 0.8715, 0.5856], ["Ti", 0.7307, 0.8492, 0.6884], ["O", 0.6059, 0.0229, 0.5013], ["O", 0.8071, 0.9012, 0.8575], ["Ti", 0.5571, 0.0214, 0.7412], ["Ti", 0.9844, 0.6062, 0.2725], ["O", 0.0444, 0.2358, 0.2803], ["Ca", 0.1103, 0.9633, 0.4026], ["O", 0.8074, 0.1555, 0.3775], ["O", 0.334, 0.6471, 0.4029], ["O", 0.8014, 0.4071, 0.7996], ["O", 0.402, 0.3665, 0.2332], ["O", 0.3819, 0.2809, 0.8075], ["Ti", 0.2415, 0.2317, 0.6405], ["O", 0.6616, 0.5329, 0.8311], ["Ca", 0.2155, 0.3072, 0.8449], ["O", 0.5526, 0.6952, 0.469], ["Ca", 0.1425, 0.6933, 0.7383], ["Ti", 0.7013, 0.8807, 0.8073], ["O", 0.8154, 0.8776, 0.7526], ["Ti", 0.8195, 0.5707, 0.7903], ["O", 0.8714, 0.5896, 0.3215], ["Ca", 0.6472, 0.8593, 0.5324], ["O", 0.985, 0.7049, 0.7981], ["O", 0.0453, 0.5139, 0.4458], ["Ti", 0.2623, 0.2941, 0.5208], ["O", 0.9516, 0.4348, 0.2523], ["O", 0.8931, 0.7938, 0.3929], ["Ti", 0.9377, 0.1356, 0.3383], ["Ca", 0.3115, 0.8298, 0.3307], ["O", 0.0556, 0.5119, 0.5569], ["O", 0.3152, 0.92, 0.2442], ["Ti", 0.217, 0.6764, 0.4399], ["O", 0.2698, 0.5778, 0.5032], ["Ti", 0.0822, 0.424, 0.5062], ["O", 0.7697, 0.3754, 0.413], ["O", 0.5578, 0.1795, 0.6163], ["O", 0.0535, 0.1414, 0.3889], ["O", 0.5375, 0.1239, 0.8822], ["O", 0.675, 0.033, 0.7961], ["Ca", 0.2561, 0.7173, 0.5683], ["Ca", 0.9182, 0.6124, 0.4098], ["Ca", 0.0202, 0.0598, 0.7226], ["O", 0.1741, 0.1005, 0.2358], ["O", 0.174, 0.9393, 0.3219], ["O", 0.2799, 0.2842, 0.7113], ["Ti", 0.7143, 0.5528, 0.5371], ["O", 0.0121, 0.6988, 0.6699], ["O", 0.2565, 0.6519, 0.6608], ["O", 0.6158, 0.6362, 0.5625], ["O", 0.4094, 0.1082, 0.4735], ["Ti", 0.2555, 0.037, 0.5193], ["Ca", 0.7167, 0.2254, 0.5425], ["O", 0.6716, 0.1766, 0.711], ["O", 0.1972, 0.4166, 0.2254], ["O", 0.2064, 0.1516, 0.4762], ["O", 0.1396, 0.6212, 0.3004], ["Ti", 0.157, 0.3777, 0.7263], ["O", 0.8777, 0.003, 0.559], ["O", 0.4711, 0.7704, 0.3131], ["O", 0.055, 0.2446, 0.772], ["O", 0.1569, 0.862, 0.8846], ["Ti", 0.4596, 0.6195, 0.3335], ["O", 0.4096, 0.465, 0.3946], ["H", 0.2869, 0.4923, 0.2191], ["H", 0.334, 0.8887, 0.2117], ["H", 0.4476, 0.3181, 0.2235], ["H", 0.5115, 0.5085, 0.2606], ["H", 0.5964, 0.1324, 0.9108], ["H", 0.9922, 0.0893, 0.894], ["H", 0.1122, 0.7649, 0.8811], ["H", 0.6377, 0.5969, 0.8455]]}, "definitions": "The barrier for holes is the channel's valence edge less the insulator's, and that for electrons is the insulator's conduction edge less the channel's. By our own rule, the glass's valence edge passes over one filled level for every 20 anions, which in oxides usually puts it 0.2 to 0.7 eV under the highest, and with nitrogen can put it further. Its conduction edge passes over up to as many empty levels that are spread over fewer than ten atoms.", "run_times": ["r²SCAN and HSE06 on the channel in our DFT code, 2 runs (3 to 12 atoms): 24 to 45 s each on 16 vCPUs (AMD EPYC, Intel Xeon).", "melt, quench and vibrations of the glass with PET-MAD, 6 runs (104 atoms): 1,650 to 1,858 s each on 4 vCPUs (AMD EPYC).", "r²SCAN relaxation of the glass in our DFT code, 6 runs (104 atoms): 216 to 1,390 s each on 16 vCPUs (AMD EPYC, Intel Xeon).", "levels of the glass in our DFT code, once with HSE06 and twice with dielectric-dependent PBE0, 6 runs (104 atoms): 281 to 527 s each on 16 vCPUs (AMD EPYC, Intel Xeon).", "melt and quench of the film with PET-MAD, 16 runs (142 atoms): 1,912 to 2,545 s each on 4 vCPUs (AMD EPYC).", "relaxation of the sheet on the film with PET-MAD and D3, 16 runs (178 atoms): 501 to 804 s each on 4 vCPUs (AMD EPYC).", "r²SCAN+rVV10 relaxation of the stack in our DFT code, 16 runs (178 atoms): 92 to 715 s each on 16 vCPUs (AMD EPYC, Intel Xeon)."]}